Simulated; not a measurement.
{"formula": "HoAl3Cl12", "space_group": "P3_112", "property": "band gap", "method": {"name": "HSE06, without phonons or spin–orbit coupling", "program": "our DFT code"}, "notes": ["Real 4f levels can lie within the gap, and absorb light below it.", "The remaining notes are on the crystal's structure and ground state.", "Ho is calculated as trivalent, with its 4f electrons held in the core, so their moment and levels are left out. Its PAW file is pslibrary's, regenerated with an added f projector that was set by agreement with VASP."], "structure": {"cell": {"a": 10.323, "c": 15.286}, "sites": [["Ho", "3a", 0.1686, 0.8314, "1/3"], ["Al", "3b", 0.9291, 0.0709, "5/6"], ["Al", "6c", 0.0308, 0.4443, 0.2655], ["Cl", "6c", 0.0086, 0.1753, 0.5149], ["Cl", "6c", 0.0207, 0.4762, 0.6087], ["Cl", "6c", 0.1595, 0.3412, 0.2849], ["Cl", "6c", 0.1621, 0.5019, 0.8038], ["Cl", "6c", 0.2786, 0.1288, 0.3847], ["Cl", "6c", 0.5011, 0.1805, 0.8751]], "relaxed_in": "r²SCAN+rVV10", "starting_structure": "a calculated one from the Materials Project"}, "values": {"band_gap_eV": 5.76, "gap_type": "direct", "valence_top_at": "Γ", "conduction_bottom_at": "Γ", "least_direct_gap_eV": 5.76}, "ground_state": {"method": "r²SCAN+rVV10", "program": "our DFT code", "energy_above_hull_meV_per_atom": 37, "band_gap_eV": 4.78, "magnetic_order_without_4f_moments": "none"}, "notes_on_the_results": {"on_the_method": {"known_error": "In our tests on ten ionic halides to which it gave 4 to 6 eV, HSE06 was 1.1 to 2.6 eV narrower than the measured band gap."}}, "run_times": {"this_property": ["Our DFT code, HSE06 single point with band energies (48 atoms, 3 k-points, bands at 3 k-points): 3.9 min on 32 vCPUs (AMD EPYC)."]}}